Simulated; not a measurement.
{"fragment": "SiHI2", "formula": "SiHI2", "covered_by": "Co*, 6 in the cell, or 5.4 a nm²", "face": "CoSi₂(111)", "about": "Part of a network of reactions for the thermal atomic layer deposition of CoSi2 on itself. The slab was cut from the crystal at rev-vdW-DF2's lattice (a = 5.349 Å), and is 10.7 Å thick, with its lowest 50% of atoms held and Si outermost. In rev-vdW-DF2 it had the lowest surface energy of 18 endings of 9 low-index faces that aren't polar, each in its smallest cell, at chemical potentials midway between those of the film's equilibria with its two neighbouring solids. In rev-vdW-DF2's tests of this slab with Cl, CO and an adatom, a finer k-mesh than the energies' moved an energy of adsorption by up to 0.02 eV (1.6%), a wider cell (where the site was the same) by 0.01 eV (1.2%), and more held layers by 0.09 eV (7.5%), where the percentages are of those energies' mean size.", "method": "Plane-wave PAW DFT in our DFT code. rev-vdW-DF2 made the structures and vibrations, from starts that learned potentials proposed, and r²SCAN+rVV10, optB88-vdW and RPBE are single points on those structures. optB88-vdW is close kin to rev-vdW-DF2, so their agreement shows little. RPBE has no dispersion, so it binds large fragments too weakly, to the slab and to each other. A star marks what is adsorbed. Energies are electronic, with no zero-point energy unless they say so. PET-MAD ran with D3 dispersion. The slab is Co36Si72, with its lowest 54 atoms held, in a cell of 1.12 nm² by 27.5 Å, with a dipole correction. Its k-mesh is 2×2 shifted for structures and 3×3 shifted for energies, which are extrapolated from a Gaussian smearing of 0.2 eV. Each energy had a search for lower electronic states. rev-vdW-DF2's also tested for a magnet, and the other methods have spin only where it found one. But r²SCAN+rVV10, which favours magnets, was tried with spin on this layer in any case. In a bond or a structure the slab's atoms are marked (s) and the layer's (l), and z is from the slab's highest atom under the layer alone. Atoms count as bonded within 1.22 times the sum of their covalent radii plus 0.1 Å, and hollows of different stacking aren't told apart. Wavenumbers are with the slab held still, so by the reduced mass the stretch of a bond to one of its atoms is too low, by up to about half where that atom is much the lighter. The layer is held still too, so the stretch of a heavy atom's bond to one of its light atoms can be several times too low. The layer serves as the surface. Its atoms stay near their places in the lowest arrangement found in which all touch the slab, and none of the slab's moves by over about 1.8 Å. Each energy is taken against that layer alone. Whatever the equation names is added to the whole layer. Whether such a layer would form, or last at a process's temperature, isn't tested here.", "the_layer_alone_in_rev-vdW-DF2": {"copies_by_their_bonds": {"Co to 3 Co and 4 Si": 6}}, "known_errors": ["Against 9 binding energies of H, O and small molecules on Ru, Rh and Ir, derived from measurements, the mean absolute error was 0.33 eV (29% of the mean size) in rev-vdW-DF2, 0.49 (43%) in r²SCAN+rVV10, 0.33 (29%) in optB88-vdW and 0.29 (25%) in RPBE. In rev-vdW-DF2, all of them were too strong. RPBE's error is mostly that of NH₃ and two alkanes, which it binds too weakly or not at all. In rev-vdW-DF2, 7 differences between them of over 0.2 eV (0.61 on average) were 25% off, and 100% had the right sign. So rev-vdW-DF2 missed our pass mark (0.2 eV and 25%, with differences under 50% off and 85% right in sign). Trends between faces are barely tested. No measured case had a halogen, a precursor or a large ligand, or was on Mo or a compound.", "That check is of clean faces. Among spectators only two values were checked, water's binding among O on Ru and CO's barrier to burning among O on Rh (with 0.44 of a layer, against the measured 0.5), and the mean absolute error was 0.18 eV (20% of the mean size) in rev-vdW-DF2, 0.33 (37%) in r²SCAN+rVV10, 0.18 (21%) in optB88-vdW and 0.27 (30%) in RPBE. These are too few for a pass.", "A lower arrangement may exist. A fragment that is no step's reactant has seldom had such a start.", "Of 161 random states and tops on covered faces, a search twice as long from another seed found one lower by over 0.1 eV for 29 (18%), by 1.12 eV at most, and only a higher one for 25. It found one for 1 of the 2 that had none.", "In 14 random cases with no spin in the narrower cells, VASP's r²SCAN+rVV10 gave the saddles' heights over their two ends within 0.008 eV of this program's on average (1.0% of their mean size), and 0.04 eV at worst."], "search": "The learned potential PET-MAD relaxed 112 starts, and then 64 changes to the lowest. Another learned potential relaxed the lowest again, with more starts. DFT relaxed 2 of the proposed structures.", "reaction": "2 HI(g) + SiH4(g) → SiHI2* + 2.5 H2(g)", "its_energy_eV": {"covered": {"rev-vdW-DF2": -4.61, "r²SCAN+rVV10": -4.67, "optB88-vdW": -4.44, "RPBE": -3.35, "range": "1.32 eV, 31% of their mean size (0.23 eV without RPBE)", "signs": "agree"}}, "in_rev-vdW-DF2": {"bonded": "I to 1 Co (×2); Si to 4 Co and 3 Si; H to 1 Co", "bonds_to_the_slab_Å": {"I1–Co(l)": [2.57], "Si2–Co(l)": [2.28, 2.28, 2.29], "Si2–Co(s)": [2.46], "Si2–Si(s)": [2.77, 2.78, 2.84], "H3–Co(l)": [1.65], "I4–Co(l)": [2.58]}, "own_bonds_Å": {"I1–Si2": 2.75, "Si2–H3": 1.67, "Si2–I4": 2.73}, "bader_charge_e": 0.03, "bader_charges_e": {"I1": -0.28, "Si2": 1.07, "H3": -0.49, "I4": -0.27}, "work_function_eV": {"the_layer_alone": 4.79, "with_it": 4.98}, "wavenumbers_cm-1": "20 34 36 65 113 116 260 271 300 478 1065 1487", "structure_Å": "I1 0.00 0.00 2.97; Si2 1.79 -1.31 1.33; H3 3.13 -0.52 1.94; I4 2.01 -3.48 2.97; Co(l) -0.04 -0.30 0.42; Co(s) 1.74 -1.33 -1.12; Si(s) -0.22 -2.46 -0.30; Si(s) 1.75 0.92 -0.33; Si(s) 3.69 -2.45 -0.33; Co(l) 1.74 -3.39 0.41; Co(l) 3.59 -0.27 0.38"}, "notes": ["So that value says nothing of the layer's effect, and isn't given."], "doubts": ["Some of these results are doubtful; see the notes after them."], "notes_on_the_results": {"doubts": ["SiHI2* has a moment in r²SCAN+rVV10 that differs from rev-vdW-DF2's by over 2 μB, so that energy may include the slab's own magnetism.", "The layer alone has a moment in r²SCAN+rVV10 that differs from rev-vdW-DF2's by over 2 μB, so that energy may include the slab's own magnetism."]}, "run_times": ["a search for a fragment's layers with the learned potential PET-MAD (134 atoms): 1,951 s on 16 vCPUs (AMD EPYC).", "anneals by molecular dynamics, and relaxations with a learned potential, and not DFT (114 atoms): 98 s on one shared H100.", "relaxations with a learned potential, and not DFT, 2 runs (114 to 118 atoms): 1 to 12 s each on one shared H100.", "rev-vdW-DF2 relaxation of a slab in our DFT code, 6 runs (114 to 118 atoms): 121 to 618 s each on 16 vCPUs (AMD EPYC, Intel Xeon).", "rev-vdW-DF2 single point on a slab in our DFT code, with a search for lower electronic states, 3 runs (114 to 118 atoms): 68 to 426 s each on 16 vCPUs (AMD EPYC, Intel Xeon).", "a search for a fragment's poses with the learned potential PET-MAD (118 atoms): 775 s on 16 vCPUs (AMD EPYC).", "r²SCAN+rVV10 single point on a slab in our DFT code, with a search for lower electronic states, 2 runs (114 to 118 atoms): 173 to 294 s each on 16 vCPUs (AMD EPYC, Intel Xeon).", "optB88-vdW single point on a slab in our DFT code, with a search for lower electronic states, 2 runs (114 to 118 atoms): 52 to 67 s each on 16 vCPUs (AMD EPYC).", "RPBE single point on a slab in our DFT code, with a search for lower electronic states, 2 runs (114 to 118 atoms): 55 to 74 s each on 16 vCPUs (AMD EPYC, Intel Xeon).", "r²SCAN+rVV10 single point on a slab in our DFT code, with a search for lower electronic states, 2 runs (114 to 118 atoms): 503 to 626 s each on 32 vCPUs (AMD EPYC, Intel Xeon).", "rev-vdW-DF2 force constants of an adsorbate by finite differences in our DFT code (118 atoms): 789 s on 16 vCPUs (Intel Xeon)."]}